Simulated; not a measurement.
{"subject": "Segregation of Si in place of Al to the Σ3 (112)[1-10] symmetric tilt boundary of IrAl (CsCl type)", "series": ["Guests in place of Al at the Σ3 (112)[1-10] symmetric tilt boundary of IrAl (CsCl type), in which the guest changes", "Si in place of Al at the grain boundaries of IrAl (CsCl type), in which the boundary changes"], "method": "Plane-wave PAW r²SCAN, at a cutoff of 570 eV, with no spin–orbit coupling, zero-point energy or entropy. The periodic cell has 160 sites and one guest for every 0.88 nm² of the boundary, 9.9 Å from its images. Its size is fixed, and its second boundary, whose atoms are held, is 12.4 Å away. The learned potential PET-MAD proposed forms at the boundary from 30 starts. r²SCAN relaxed 3 of those forms, mostly the likeliest to be lowest. The perfect crystal, in a cell of 128 sites, was searched likewise. Throughout, the perfect crystal included, the guest replaces one Al atom. It may prefer another sort of site, which isn't compared here. A guest beside a vacancy wasn't tried, and a large one may lie lower there. Relaxations ran to 0.015 eV/Å, looser than the program's default, on 4 k-points with a Gaussian smearing of 0.25 eV. Each energy is a single point on 27 k-points, at a smearing of 0.15 eV, with a search for lower electronic states, extrapolated to no smearing. In those the program solves a few k-points and interpolates to the rest, which isn't its default, and the search's trials take a coarser mesh. The other cells' meshes are about as dense. The other methods are such single points on r²SCAN's lowest structures, scaled to their own volume of IrAl: PBEsol (330 eV, lengths × 0.9984) and RPBE (330 eV, lengths × 1.0128). Neighbours are an element's atoms up to 1.25 times as far as its nearest. A segregation energy is a form's energy less that of the guest's lowest form in the perfect crystal, so a negative one means that the boundary binds it. Whether the guest would dissolve or precipitate isn't tested.", "known_errors": "In our tests on 6 cases in conducting compounds, twice the area moved the lowest segregation energy by 0.03 eV on average (3% of the mean size, and at most 0.05 eV), and the change in the work of separation by 0.02 eV on average (2% of the mean size, and at most 0.03 eV). Harder searches on other potentials found a form over 0.05 eV lower, in the bulk or at the boundary, in 1 of 20 random cases, and on the faces in 1 of 20. The wider cells were of NiAl, RuAl and TiN, the searches were in those, ZrN and TaN, and neither had a silicide or an antisite. Perfect IrAl is barely stable against vacancies, and in r²SCAN slightly unstable. ", "lab_check": "Too few measurements could be compared to pass or fail our segregation energies in conducting compounds. Against the only one, a loosely measured free energy in NiAl, r²SCAN bound the guest too strongly, by 438% of the measured size.", "clean_boundary": {"method": "r²SCAN", "crystal": "CsCl type", "sigma": 3, "disorientation_deg": 60.0, "energy_J_m2": 0.603, "excess_volume_A": 0.17, "work_of_separation_J_m2": 4.16, "roomiest_hole_radius_A": 1.9, "roomiest_hole_radius_in_the_bulk_A": 1.67, "repeat_in_coincidence_cells": 1, "found_by": "A search of 1,282 trials on interatomic potentials, ranked by the learned PET-MAD, varied the grains' slide, the boundary's number of atoms and its repeat, at the crystal's composition. r²SCAN relaxed the lowest candidates, and this is the lowest of those that ended soundly, or the simplest that ties with it."}, "in_the_perfect_crystal": [{"form": "in place of Al", "r²SCAN": {"site_without_the_guest": {"neighbours": "8 Ir at a mean 2.59 Å and 6 Al at a mean 2.99 Å", "Voronoi_volume_A3": 13.4}, "guest_to_neighbours_A": {"Ir": [2.55, 2.55, 2.55, 2.55, 2.55, 2.55, 2.55, 2.55], "Al": [3.02, 3.02, 3.02, 3.02, 3.02, 3.02]}, "guest_Voronoi_volume_A3": 13.0, "largest_move_of_the_host_A": 0.05, "guest_Bader_charge_e": 1.26}}], "at_the_boundary": [{"form": "in place of Al, 1.3 Å from the plane", "such_places_per_nm2": 9.11, "r²SCAN": {"site_without_the_guest": {"neighbours": "7 Ir at a mean 2.60 Å and 6 Al at a mean 2.94 Å", "Voronoi_volume_A3": 13.9}, "guest_to_neighbours_A": {"Ir": [2.51, 2.53, 2.54, 2.55, 2.55, 2.55, 2.55], "Al": [2.67, 2.96, 2.97, 3.01, 3.09, 3.09]}, "guest_Voronoi_volume_A3": 13.3, "largest_move_of_the_host_A": 0.11, "guest_Bader_charge_e": 1.07, "segregation_energy_eV": -0.49}}, {"form": "in place of Al, 2.5 Å from the plane (the tightest site)", "such_places_per_nm2": 9.11, "r²SCAN": {"site_without_the_guest": {"neighbours": "8 Ir at a mean 2.60 Å and 6 Al at a mean 3.00 Å", "Voronoi_volume_A3": 13.5}, "guest_to_neighbours_A": {"Ir": [2.47, 2.47, 2.53, 2.58, 2.58, 2.6, 2.6, 2.6], "Al": [2.98, 2.98, 3.04, 3.04, 3.06, 3.08]}, "guest_Voronoi_volume_A3": 13.0, "largest_move_of_the_host_A": 0.09, "guest_Bader_charge_e": 1.29, "segregation_energy_eV": -0.33}}, {"form": "in place of Al, on the plane (the roomiest site)", "such_places_per_nm2": 4.56, "r²SCAN": {"site_without_the_guest": {"neighbours": "8 Ir at a mean 2.65 Å and 6 Al at a mean 3.04 Å", "Voronoi_volume_A3": 14.3}, "guest_to_neighbours_A": {"Ir": [2.51, 2.51, 2.63, 2.63, 2.63, 2.63, 2.63, 2.63], "Al": [3.07, 3.07, 3.07, 3.07, 3.08, 3.08]}, "guest_Voronoi_volume_A3": 13.9, "largest_move_of_the_host_A": 0.11, "guest_Bader_charge_e": 1.04, "segregation_energy_eV": -0.17}}], "lowest_form": {"segregation_energy_eV": {"r²SCAN": -0.49, "PBEsol": -0.45, "RPBE": -0.46}, "agreement": "The methods agree on the sign. In r²SCAN, PBEsol and RPBE the boundary binds the guest. They span 0.04 eV, or 8% of the largest."}, "cohesion": {"method": "The cell is parted at a cut whose work is within 3% of the least that was found for the clean boundary, by 13 Å of vacuum, with a dipole correction, and relaxed. The change in the work of separation is the guest's energy on the faces less that in its lowest form at the boundary (Rice and Wang's measure), so a positive one strengthens it and a negative one embrittles it. This is ideal brittle parting, with no plasticity, and it matters only as far as the guest gathers there. r²SCAN relaxed 3 of the potential's forms on the faces.", "lab_check": "Too few measurements could be compared to pass or fail our changes to cohesion in conducting compounds. r²SCAN had the right sign for 0 of 2 guests that mechanical tests find to strengthen NiAl's boundaries, or for 2 of 2 with the guest left where the cut finds it. No other compound was checked.", "with_the_guest_in_its_lowest_form_on_or_just_under_either_face": {"form": "in place of Al, in the outermost plane of a face that ends in Al and Ir", "r²SCAN": {"site_without_the_guest": {"neighbours": "5 Ir at a mean 2.58 Å and 3 Al at a mean 2.93 Å"}, "guest_to_neighbours_A": {"Ir": [2.48, 2.49, 2.49, 2.49, 2.51], "Al": [2.88, 2.88, 2.94]}, "largest_move_of_the_host_A": 0.13, "guest_Bader_charge_e": 0.87, "change_in_work_function_eV": 0.05, "segregation_energy_eV": -1.47}, "change_in_work_of_separation_eV_per_guest": {"r²SCAN": -0.98, "PBEsol": -0.83, "RPBE": -0.86}, "at_this_coverage": {"r²SCAN": {"J_m2": -0.18, "percent_of_the_clean_work": -4.3}}, "agreement": "The methods agree on the sign. In r²SCAN, PBEsol and RPBE it lowers the work of separation of the boundary. They span 0.15 eV, or 15% of the largest."}, "with_the_guest_left_where_that_cut_finds_it": "the same form"}, "structure": {"about": "The lowest form at the boundary, relaxed in r²SCAN, in Å, from the guest outwards. The boundary is normal to z.", "cell": [[8.467, 5.185, 0.0], [-8.467, 5.185, 0.0], [0.0, 0.0, 24.784]], "atoms": "Si 0.00 0.00 0.00; Ir 0.00 -2.51 -0.04; Ir 0.00 -0.79 -2.40; Ir 2.02 -0.82 1.31; Ir -2.08 0.89 -1.16; Ir 0.00 2.55 -0.01; Ir 2.09 0.89 -1.16; Ir -2.03 -0.82 1.31; Al 0.00 0.07 2.67; Al -2.14 -1.69 -1.16; Al 2.14 -1.69 -1.16; Al 0.00 1.79 -2.42; Al -2.13 1.77 1.37; Al 2.13 1.77 1.37; Ir 0.00 -2.53 2.72; Ir 0.00 2.67 2.74; Al 0.00 -3.40 -2.40; Al -2.12 0.06 -3.62; Al 2.12 0.06 -3.62; Al -4.22 0.02 0.01; Al 4.22 0.02 0.01; Al -2.11 3.50 -1.14; Al 2.11 3.50 -1.14; Al -2.12 -3.43 1.35; Al 2.12 -3.43 1.35; Ir -2.11 0.93 3.87; Ir 2.12 0.93 3.87; Al -2.11 -1.65 3.84; Al 2.12 -1.65 3.84; Ir -2.11 -2.53 -3.63; Ir 2.12 -2.53 -3.63; Ir 0.00 0.93 -4.84; Ir -4.23 -0.81 -2.43; Ir 4.24 -0.81 -2.43; Ir -4.24 -2.56 -0.03; Ir 4.24 -2.56 -0.03; Ir -2.12 2.65 -3.62; Ir 2.12 2.65 -3.62; Ir 0.00 4.38 -2.42; Al -4.22 0.04 2.68; Al 4.23 0.04 2.68; Al 0.00 -1.66 -4.84; Al -4.23 1.77 -2.39; Al 4.23 1.77 -2.39; Al 0.00 -5.18 0.03; Ir 0.00 -0.78 5.13; Al 0.00 1.81 5.10; Ir -4.22 -2.53 2.72; Ir 4.23 -2.53 2.72; Al -2.12 3.54 3.85; Al 2.12 3.54 3.85; Al 0.00 -5.13 2.69; Al 0.00 3.52 -4.85; Al 0.00 -3.38 5.10; Ir 0.00 -4.25 -4.85; Ir -2.12 -0.79 -6.06; Ir 2.12 -0.79 -6.06; Ir -4.23 0.93 -4.84; Ir 4.24 0.93 -4.84; Ir 6.33 -0.83 1.35; Ir -6.35 0.91 -1.17; Ir 6.36 0.91 -1.17; Ir -6.34 -0.83 1.35; Al -4.23 -1.66 -4.85; Al 4.23 -1.66 -4.85; Al -2.11 0.08 6.32; Al 2.12 0.08 6.32; Al -2.12 1.80 -6.08; Al 2.12 1.80 -6.08; Ir -4.23 -0.78 5.13; Ir 4.23 -0.78 5.13; Ir 0.00 4.41 5.13; Al -4.23 1.80 5.10; Al 4.24 1.80 5.09; Ir -2.12 -2.51 6.33; Ir 2.12 -2.51 6.33; Ir -2.12 2.67 6.33; Ir 2.12 2.67 6.33; Al -2.12 -3.39 -6.08; Al 2.12 -3.39 -6.08; Al 0.00 0.08 -7.30; Al -6.35 0.07 -3.61; Al 6.35 0.07 -3.61; Ir -6.35 0.94 3.87; Ir 6.35 0.94 3.87; Ir 0.00 0.95 7.55; Ir 0.00 -2.51 -7.26; Al 0.00 -1.65 7.54; Ir 0.00 2.67 -7.26; Al 0.00 3.54 7.55; Al 4.23 0.08 -7.30; Al -4.23 0.08 -7.30; Ir 0.00 -4.24 7.55; Ir -4.23 0.95 7.55; Ir 4.23 0.95 7.55; Ir 4.23 -2.51 -7.26; Ir -4.23 -2.51 -7.26; Al -4.23 -1.65 7.55; Al 4.23 -1.65 7.55; Ir -6.35 -0.79 -6.06; Ir 6.35 -0.79 -6.06; Ir 2.12 0.95 -8.52; Ir -2.12 0.95 -8.52; Al 0.00 -5.10 -7.30; Al -6.35 0.08 6.32; Al 6.35 0.08 6.32; Al -2.12 -1.65 -8.55; Al 2.12 -1.65 -8.55; Ir -2.12 -0.78 8.76; Ir 2.12 -0.78 8.76; Al -2.12 1.81 8.78; Al 2.12 1.81 8.78; Al 2.12 3.54 -8.55; Al -2.12 3.54 -8.55; Al -2.12 -3.37 8.78; Al 2.12 -3.37 8.78; Ir 0.00 -0.77 -9.68; Al 0.00 1.84 -9.71; Al 0.00 0.09 10.00; Al 0.00 -3.34 -9.71; Ir 0.00 -2.51 9.96; Ir 0.00 2.68 9.96; Ir -4.23 -0.77 -9.68; Ir 4.23 -0.77 -9.68; Ir 0.00 4.42 -9.68; Ir 6.35 0.95 -8.52; Ir -6.35 0.95 -8.52; Al 4.23 1.84 -9.71; Al -4.23 1.84 -9.71; Ir -6.35 -0.78 8.77; Ir 6.35 -0.78 8.77; Al 4.23 0.09 10.00; Al -4.23 0.09 10.00; Ir -4.23 -2.51 9.96; Ir 4.23 -2.51 9.96; Al 0.00 -5.09 10.00; Al -2.12 0.13 -11.04; Al 2.12 0.13 -11.04; Ir -2.12 0.96 11.22; Ir 2.12 0.96 11.22; Ir -2.12 -2.47 -11.04; Ir 2.12 -2.47 -11.04; Al -2.12 -1.64 11.25; Al 2.12 -1.64 11.25; Ir 2.12 2.72 -11.04; Ir -2.12 2.72 -11.04; Al -2.12 3.54 11.25; Al 2.12 3.54 11.25; Ir 0.00 -0.77 12.37; Al 0.00 1.84 -12.38; Al 6.35 0.13 -11.04; Al -6.35 0.13 -11.04; Al 0.00 -3.34 -12.38; Ir -6.35 0.96 11.22; Ir 6.35 0.96 11.22; Ir -4.23 -0.77 12.37; Ir 4.23 -0.77 12.37; Ir 0.00 4.42 12.37; Al 4.23 1.84 -12.38; Al -4.23 1.84 -12.38"}, "run_times": ["relaxations with the learned potential PET-MAD, which propose the guest's sites, 3 runs (128 to 160 atoms): 30 to 123 s each on 16 vCPUs (AMD EPYC, Intel Xeon).", "r²SCAN relaxation, 7 runs (128 to 160 atoms): 139 to 462 s each on 8 vCPUs (AMD EPYC, Intel Xeon).", "r²SCAN single point, with a search for lower electronic states, in the DFT code, 3 runs (128 to 160 atoms): 34 to 77 s each on one H200.", "r²SCAN single point, with a search for lower electronic states, in the DFT code, 4 runs (128 to 160 atoms): 413 to 1,084 s each on 16 vCPUs (AMD EPYC).", "PBEsol stresses of the perfect crystal, for its lattice, in the DFT code (2 atoms): 8 s on 16 vCPUs (AMD EPYC).", "PBEsol single point, with a search for lower electronic states, in the DFT code, 2 runs (128 to 160 atoms): 123 to 338 s each on 16 vCPUs (AMD EPYC).", "PBEsol single point, with a search for lower electronic states, in the DFT code, 4 runs (128 to 160 atoms): 16 to 26 s each on one H200.", "RPBE stresses of the perfect crystal, for its lattice, in the DFT code (2 atoms): 8 s on 16 vCPUs (AMD EPYC).", "RPBE single point, with a search for lower electronic states, in the DFT code, 2 runs (128 to 160 atoms): 101 to 325 s each on 16 vCPUs (AMD EPYC).", "RPBE single point, with a search for lower electronic states, in the DFT code, 4 runs (128 to 160 atoms): 19 to 29 s each on one H200.", "r²SCAN single point, with a search for lower electronic states, in the DFT code, 2 runs (160 atoms): 49 to 74 s each on one H100.", "r²SCAN relaxation (160 atoms): 16 s on one H200.", "r²SCAN relaxation, 4 runs (160 atoms): 368 to 665 s each on 16 vCPUs (AMD EPYC, Intel Xeon)."]}